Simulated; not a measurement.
{"material": "amorphous Ti₀.₇Ca₀.₃O₁.₇ on 4H-SiC", "family": "amorphous insulators on GaN and silicon carbide", "design": {"channel": "4H-SiC", "host": "Ti", "guest": "Ca", "share": 0.3, "nitrogen": 0}, "what": "one periodic stack of amorphous Ti₀.₇Ca₀.₃O₁.₇ and 4H-SiC(0001), with two interfaces", "formula": "Ca11Ti26C120H24O75Si120", "method": "Quenched from the melt with the learned potential PET-MAD, and partly relaxed in r²SCAN with the channel's inner planes held. The barriers use this stack's line-up, HSE06 edges for the channel, and dielectric-dependent PBE0 edges for the vibrating glass. The channel is two mirrored halves, whose backs are capped with hydrogen and face each other across a gap.", "check_against_measurements": {"summary": "Barriers for holes were compared with 18 photoemission values from three groups, mostly of simple oxides on GaN. A change of insulator within one group's values was 0.63 eV off, against 1.03 eV for predicting no change, but among the metal oxides alone it was hardly better than predicting no change. Barriers for electrons failed the same check (1.6 eV off, no better than no change), and oxynitrides, the interface's own dipole and the other properties are unchecked.", "properties": {"barrier for holes": {"bar": "missed, with an error in a change of 0.63 eV, where 0.5 was allowed and predicting no change gives 1.03", "least_change_taken_as_resolved": "0.65 eV"}}, "failed": {"barrier for electrons": "an error in a change of 1.63 eV, against a bar of 0.50 and 1.60 for predicting no change"}}, "known_limit": "Against 12 measured cases on GaN and SiC, ten of this method's conduction edges were within about 0.8 eV, as often high as low. MgO's was about 3 eV too low, and that of an oxide of Al and Ti 1.5 eV too high. So a change in the barrier for electrons between insulators was no better than predicting none.", "caveats": ["By our own rule, a cell is partly crystallised if its cations' strongest Bragg peak is over half a perfect crystal's. Glassy ones have 0.15 to 0.4 of it, and some lie between.", "The hybrid's gaps of these glasses can miss those of real films by about 2 eV either way. Silica's is 9.9 eV against a measured 8.9 (Afanas'ev and Stesmans, 2000), and MgO's barriers on GaN are 2.3 eV for holes and 0.1 for electrons, against a measured 1.2 and 2.8 (Supardan and colleagues, 2019)."], "quench_ps": 13.8, "partly_crystallised": false, "strongest_bragg_peak_of_the_cations": 0.311, "barriers_ev": {"electrons": -0.25, "holes": 2.215}, "r2scan_gap_at_one_k_point_ev": 1.786, "largest_force_left_ev_angstrom": 0.127, "structure_from_learned_potential": {"lattice_angstrom": [[9.228, 5.328, 0.0], [-9.228, 5.328, 0.0], [0.0, 0.0, 45.231]], "sites_fractional": [["Si", 0.0061, 0.5061, 0.6056], ["Si", 0.1693, 0.8358, 0.6058], ["Si", 0.0036, 0.0046, 0.6062], ["Si", 0.1668, 0.3359, 0.6056], ["Si", 0.3368, 0.6743, 0.6063], ["Si", 0.3352, 0.1727, 0.6054], ["Si", 0.502, 0.5033, 0.6079], ["Si", 0.6661, 0.8364, 0.6072], ["Si", 0.5035, 0.0063, 0.6056], ["Si", 0.6687, 0.337, 0.6046], ["Si", 0.8376, 0.6743, 0.6072], ["Si", 0.8354, 0.1726, 0.6062], ["C", 0.1702, 0.671, 0.5915], ["C", 0.3353, 0.004, 0.5926], ["C", 0.1675, 0.1702, 0.5915], ["C", 0.3344, 0.5045, 0.5932], ["C", 0.5025, 0.8383, 0.592], ["C", 0.5017, 0.3373, 0.5917], ["C", 0.6695, 0.6715, 0.593], ["C", 0.8348, 0.0036, 0.5934], ["C", 0.6695, 0.1699, 0.5912], ["C", 0.8378, 0.5065, 0.5929], ["C", 0.0036, 0.8383, 0.5922], ["C", 0.0011, 0.3372, 0.5918], ["Si", 0.1673, 0.6672, 0.5501], ["Si", 0.3336, 0.0006, 0.5505], ["Si", 0.1666, 0.1671, 0.5501], ["Si", 0.3336, 0.5009, 0.5509], ["Si", 0.5005, 0.8339, 0.5504], ["Si", 0.5, 0.3341, 0.5503], ["Si", 0.6671, 0.6675, 0.551], ["Si", 0.8333, 0.0003, 0.5509], ["Si", 0.6671, 0.1668, 0.55], ["Si", 0.8342, 0.5016, 0.5506], ["Si", 0.0004, 0.8341, 0.5505], ["Si", 1.0, 0.3339, 0.5502], ["C", 0.1667, 0.5, 0.5364], ["C", 0.3333, 0.8333, 0.5364], ["C", 0.1667, 1.0, 0.5364], ["C", 0.3333, 0.3333, 0.5364], ["C", 0.5, 0.6667, 0.5364], ["C", 0.5, 0.1667, 0.5364], ["C", 0.6667, 0.5, 0.5364], ["C", 0.8333, 0.8333, 0.5364], ["C", 0.6667, 1.0, 0.5364], ["C", 0.8333, 0.3333, 0.5364], ["C", 0.0, 0.6667, 0.5364], ["C", 0.0, 0.1667, 0.5364], ["Si", 0.1667, 0.5, 0.4945], ["Si", 0.3333, 0.8333, 0.4945], ["Si", 0.1667, 1.0, 0.4945], ["Si", 0.3333, 0.3333, 0.4945], ["Si", 0.5, 0.6667, 0.4945], ["Si", 0.5, 0.1667, 0.4945], ["Si", 0.6667, 0.5, 0.4945], ["Si", 0.8333, 0.8333, 0.4945], ["Si", 0.6667, 1.0, 0.4945], ["Si", 0.8333, 0.3333, 0.4945], ["Si", 0.0, 0.6667, 0.4945], ["Si", 0.0, 0.1667, 0.4945], ["C", 0.1667, 0.6667, 0.4806], ["C", 0.3333, 0.0, 0.4806], ["C", 0.1667, 0.1667, 0.4806], ["C", 0.3333, 0.5, 0.4806], ["C", 0.5, 0.8333, 0.4806], ["C", 0.5, 0.3333, 0.4806], ["C", 0.6667, 0.6667, 0.4806], ["C", 0.8333, 0.0, 0.4806], ["C", 0.6667, 0.1667, 0.4806], ["C", 0.8333, 0.5, 0.4806], ["C", 0.0, 0.8333, 0.4806], ["C", 0.0, 0.3333, 0.4806], ["Si", 0.1667, 0.6667, 0.4389], ["Si", 0.3333, 0.0, 0.4389], ["Si", 0.1667, 0.1667, 0.4389], ["Si", 0.3333, 0.5, 0.4389], ["Si", 0.5, 0.8333, 0.4389], ["Si", 0.5, 0.3333, 0.4389], ["Si", 0.6667, 0.6667, 0.4389], ["Si", 0.8333, 0.0, 0.4389], ["Si", 0.6667, 0.1667, 0.4389], ["Si", 0.8333, 0.5, 0.4389], ["Si", 0.0, 0.8333, 0.4389], ["Si", 0.0, 0.3333, 0.4389], ["C", 1.0, 0.5, 0.4251], ["C", 0.1667, 0.8333, 0.4251], ["C", 0.0, 0.0, 0.4251], ["C", 0.1667, 0.3333, 0.4251], ["C", 0.3333, 0.6667, 0.4251], ["C", 0.3333, 0.1667, 0.4251], ["C", 0.5, 0.5, 0.4251], ["C", 0.6667, 0.8333, 0.4251], ["C", 0.5, 1.0, 0.4251], ["C", 0.6667, 0.3333, 0.4251], ["C", 0.8333, 0.6667, 0.4251], ["C", 0.8333, 0.1667, 0.4251], ["Si", 1.0, 0.5, 0.3832], ["Si", 0.1667, 0.8333, 0.3832], ["Si", 0.0, 0.0, 0.3832], ["Si", 0.1667, 0.3333, 0.3832], ["Si", 0.3333, 0.6667, 0.3832], ["Si", 0.3333, 0.1667, 0.3832], ["Si", 0.5, 0.5, 0.3832], ["Si", 0.6667, 0.8333, 0.3832], ["Si", 0.5, 1.0, 0.3832], ["Si", 0.6667, 0.3333, 0.3832], ["Si", 0.8333, 0.6667, 0.3832], ["Si", 0.8333, 0.1667, 0.3832], ["C", 0.1667, 0.6667, 0.3693], ["C", 0.3333, 0.0, 0.3693], ["C", 0.1667, 0.1667, 0.3693], ["C", 0.3333, 0.5, 0.3693], ["C", 0.5, 0.8333, 0.3693], ["C", 0.5, 0.3333, 0.3693], ["C", 0.6667, 0.6667, 0.3693], ["C", 0.8333, 0.0, 0.3693], ["C", 0.6667, 0.1667, 0.3693], ["C", 0.8333, 0.5, 0.3693], ["C", 0.0, 0.8333, 0.3693], ["C", 0.0, 0.3333, 0.3693], ["H", 0.1667, 0.6667, 0.3456], ["H", 0.3333, 0.0, 0.3456], ["H", 0.1667, 0.1667, 0.3456], ["H", 0.3333, 0.5, 0.3456], ["H", 0.5, 0.8333, 0.3456], ["H", 0.5, 0.3333, 0.3456], ["H", 0.6667, 0.6667, 0.3456], ["H", 0.8333, 0.0, 0.3456], ["H", 0.6667, 0.1667, 0.3456], ["H", 0.8333, 0.5, 0.3456], ["H", 0.0, 0.8333, 0.3456], ["H", 0.0, 0.3333, 0.3456], ["Si", 0.9991, 0.5011, 0.0007], ["Si", 0.1686, 0.8398, 0.9996], ["Si", 0.9991, 0.0036, 0.0007], ["Si", 0.166, 0.3343, 0.0002], ["Si", 0.3301, 0.6671, 0.9975], ["Si", 0.3303, 0.165, 1.0], ["Si", 0.502, 0.5015, 0.9994], ["Si", 0.6695, 0.8349, 0.0006], ["Si", 0.4998, 0.0002, 0.9986], ["Si", 0.6674, 0.3371, 0.9996], ["Si", 0.8334, 0.6681, 0.9999], ["Si", 0.8371, 0.1714, 0.001], ["C", 0.1658, 0.6701, 0.0131], ["C", 0.3347, 0.0019, 0.0141], ["C", 0.1661, 0.1676, 0.0143], ["C", 0.3343, 0.5015, 0.0125], ["C", 0.5002, 0.8333, 0.0129], ["C", 0.4988, 0.3331, 0.0132], ["C", 0.6675, 0.6672, 0.0141], ["C", 0.834, 0.003, 0.0144], ["C", 0.6676, 0.1695, 0.013], ["C", 0.8326, 0.5021, 0.0142], ["C", 0.9993, 0.8359, 0.0135], ["C", 0.0021, 0.3369, 0.015], ["Si", 0.1669, 0.6676, 0.0551], ["Si", 0.3337, 0.0001, 0.0555], ["Si", 0.1666, 0.1667, 0.0558], ["Si", 0.3337, 0.5006, 0.0549], ["Si", 0.4996, 0.8331, 0.0549], ["Si", 0.4997, 0.3331, 0.0553], ["Si", 0.6665, 0.6665, 0.0557], ["Si", 0.8334, 0.0006, 0.056], ["Si", 0.6666, 0.1671, 0.0552], ["Si", 0.833, 0.5004, 0.0557], ["Si", 0.9998, 0.8336, 0.0555], ["Si", 0.0005, 0.3341, 0.0561], ["C", 0.1667, 0.5, 0.0695], ["C", 0.3333, 0.8333, 0.0695], ["C", 0.1667, 1.0, 0.0695], ["C", 0.3333, 0.3333, 0.0695], ["C", 0.5, 0.6667, 0.0695], ["C", 0.5, 0.1667, 0.0695], ["C", 0.6667, 0.5, 0.0695], ["C", 0.8333, 0.8333, 0.0695], ["C", 0.6667, 1.0, 0.0695], ["C", 0.8333, 0.3333, 0.0695], ["C", 0.0, 0.6667, 0.0695], ["C", 0.0, 0.1667, 0.0695], ["Si", 0.1667, 0.5, 0.1113], ["Si", 0.3333, 0.8333, 0.1113], ["Si", 0.1667, 1.0, 0.1113], ["Si", 0.3333, 0.3333, 0.1113], ["Si", 0.5, 0.6667, 0.1113], ["Si", 0.5, 0.1667, 0.1113], ["Si", 0.6667, 0.5, 0.1113], ["Si", 0.8333, 0.8333, 0.1113], ["Si", 0.6667, 1.0, 0.1113], ["Si", 0.8333, 0.3333, 0.1113], ["Si", 0.0, 0.6667, 0.1113], ["Si", 0.0, 0.1667, 0.1113], ["C", 0.1667, 0.6667, 0.1253], ["C", 0.3333, 0.0, 0.1253], ["C", 0.1667, 0.1667, 0.1253], ["C", 0.3333, 0.5, 0.1253], ["C", 0.5, 0.8333, 0.1253], ["C", 0.5, 0.3333, 0.1253], ["C", 0.6667, 0.6667, 0.1253], ["C", 0.8333, 0.0, 0.1253], ["C", 0.6667, 0.1667, 0.1253], ["C", 0.8333, 0.5, 0.1253], ["C", 0.0, 0.8333, 0.1253], ["C", 0.0, 0.3333, 0.1253], ["Si", 0.1667, 0.6667, 0.167], ["Si", 0.3333, 0.0, 0.167], ["Si", 0.1667, 0.1667, 0.167], ["Si", 0.3333, 0.5, 0.167], ["Si", 0.5, 0.8333, 0.167], ["Si", 0.5, 0.3333, 0.167], ["Si", 0.6667, 0.6667, 0.167], ["Si", 0.8333, 0.0, 0.167], ["Si", 0.6667, 0.1667, 0.167], ["Si", 0.8333, 0.5, 0.167], ["Si", 0.0, 0.8333, 0.167], ["Si", 0.0, 0.3333, 0.167], ["C", 1.0, 0.5, 0.1808], ["C", 0.1667, 0.8333, 0.1808], ["C", 0.0, 0.0, 0.1808], ["C", 0.1667, 0.3333, 0.1808], ["C", 0.3333, 0.6667, 0.1808], ["C", 0.3333, 0.1667, 0.1808], ["C", 0.5, 0.5, 0.1808], ["C", 0.6667, 0.8333, 0.1808], ["C", 0.5, 1.0, 0.1808], ["C", 0.6667, 0.3333, 0.1808], ["C", 0.8333, 0.6667, 0.1808], ["C", 0.8333, 0.1667, 0.1808], ["Si", 1.0, 0.5, 0.2227], ["Si", 0.1667, 0.8333, 0.2227], ["Si", 0.0, 0.0, 0.2227], ["Si", 0.1667, 0.3333, 0.2227], ["Si", 0.3333, 0.6667, 0.2227], ["Si", 0.3333, 0.1667, 0.2227], ["Si", 0.5, 0.5, 0.2227], ["Si", 0.6667, 0.8333, 0.2227], ["Si", 0.5, 1.0, 0.2227], ["Si", 0.6667, 0.3333, 0.2227], ["Si", 0.8333, 0.6667, 0.2227], ["Si", 0.8333, 0.1667, 0.2227], ["C", 0.1667, 0.6667, 0.2366], ["C", 0.3333, 0.0, 0.2366], ["C", 0.1667, 0.1667, 0.2366], ["C", 0.3333, 0.5, 0.2366], ["C", 0.5, 0.8333, 0.2366], ["C", 0.5, 0.3333, 0.2366], ["C", 0.6667, 0.6667, 0.2366], ["C", 0.8333, 0.0, 0.2366], ["C", 0.6667, 0.1667, 0.2366], ["C", 0.8333, 0.5, 0.2366], ["C", 0.0, 0.8333, 0.2366], ["C", 0.0, 0.3333, 0.2366], ["H", 0.1667, 0.6667, 0.2603], ["H", 0.3333, 0.0, 0.2603], ["H", 0.1667, 0.1667, 0.2603], ["H", 0.3333, 0.5, 0.2603], ["H", 0.5, 0.8333, 0.2603], ["H", 0.5, 0.3333, 0.2603], ["H", 0.6667, 0.6667, 0.2603], ["H", 0.8333, 0.0, 0.2603], ["H", 0.6667, 0.1667, 0.2603], ["H", 0.8333, 0.5, 0.2603], ["H", 0.0, 0.8333, 0.2603], ["H", 0.0, 0.3333, 0.2603], ["Ca", 0.308, 0.2083, 0.8054], ["O", 0.0106, 0.0064, 0.643], ["O", 0.1789, 0.9398, 0.7864], ["O", 0.1619, 0.8208, 0.642], ["O", 0.4722, 0.3901, 0.773], ["Ca", 0.4214, 0.244, 0.7293], ["Ti", 0.1787, 0.866, 0.8224], ["O", 0.9824, 0.4901, 0.9648], ["O", 0.0468, 0.3669, 0.7512], ["O", 0.0774, 0.2218, 0.8046], ["O", 0.8318, 0.4839, 0.9149], ["O", 0.0501, 0.0678, 0.8604], ["Ti", 0.1644, 0.0102, 0.937], ["O", 0.1465, 0.1621, 0.9155], ["O", 0.8423, 0.336, 0.6886], ["O", 0.0252, 0.5778, 0.7944], ["Ti", 0.6553, 0.1969, 0.6687], ["O", 0.1642, 0.2077, 0.7462], ["O", 0.9788, 0.7526, 0.8329], ["O", 0.7157, 0.2319, 0.8677], ["O", 0.7655, 0.35, 0.8093], ["O", 0.5839, 0.268, 0.6947], ["O", 0.6707, 0.3262, 0.64], ["Ti", 0.0012, 0.184, 0.7699], ["O", 0.5952, 0.7148, 0.7553], ["Ti", 0.4391, 0.7326, 0.7315], ["O", 0.557, 0.3986, 0.905], ["O", 0.994, 0.8564, 0.919], ["O", 0.6916, 0.5036, 0.8507], ["O", 0.6636, 0.5134, 0.7237], ["O", 0.1412, 0.4972, 0.6915], ["Ca", 0.5034, 0.8226, 0.9369], ["Ti", 0.6229, 0.5556, 0.7622], ["Ti", 0.008, 0.8394, 0.6695], ["O", 0.0346, 0.2194, 0.6917], ["Ti", 0.6995, 0.9064, 0.774], ["O", 0.1517, 0.0253, 0.6895], ["Ti", 0.6717, 0.2084, 0.7839], ["O", 0.6962, 0.18, 0.9213], ["O", 0.3445, 0.7892, 0.6952], ["Ca", 0.4909, 0.1652, 0.932], ["O", 0.5144, 0.0159, 0.6421], ["Ca", 0.8455, 0.8657, 0.8473], ["O", 0.7912, 0.1261, 0.7845], ["O", 0.3143, 0.1508, 0.9638], ["Ca", 0.0409, 0.6732, 0.9329], ["O", 0.8309, 0.6679, 0.963], ["O", 0.3349, 0.5358, 0.7341], ["Ca", 0.0701, 0.9376, 0.7371], ["Ca", 0.6516, 0.6258, 0.6776], ["Ca", 0.9059, 0.2588, 0.8345], ["O", 0.4963, 0.9996, 0.9631], ["Ti", 0.0207, 0.1978, 0.9367], ["O", 0.2794, 0.0303, 0.9062], ["Ti", 0.0779, 0.5561, 0.7578], ["O", 0.8282, 0.0041, 0.9155], ["O", 0.0628, 0.7251, 0.6913], ["O", 0.7682, 0.6029, 0.7888], ["O", 0.4793, 0.1048, 0.7913], ["O", 0.1507, 0.3174, 0.9643], ["Ca", 0.8328, 0.003, 0.6786], ["O", 0.526, 0.5033, 0.9631], ["Ti", 0.1912, 0.3618, 0.7198], ["Ti", 0.7738, 0.4169, 0.8751], ["Ti", 0.8428, 0.3309, 0.9388], ["O", 0.5583, 0.7599, 0.6988], ["Ti", 0.1799, 0.6811, 0.6714], ["O", 0.3206, 0.6664, 0.9622], ["O", 0.3214, 0.1768, 0.6414], ["O", 0.5114, 0.6289, 0.8624], ["O", 0.9357, 0.5491, 0.7357], ["O", 0.8911, 0.9805, 0.7597], ["Ti", 0.6638, 0.522, 0.9368], ["O", 0.853, 0.6944, 0.6434], ["O", 0.8589, 0.188, 0.9649], ["O", 0.164, 0.8588, 0.9635], ["O", 0.9958, 0.0101, 0.9636], ["O", 0.1476, 0.3184, 0.6419], ["O", 0.3171, 0.8219, 0.8148], ["O", 0.5045, 0.5047, 0.6428], ["Ti", 0.2175, 0.1261, 0.8743], ["O", 0.8408, 0.1871, 0.643], ["Ti", 0.5185, 0.4731, 0.8686], ["O", 0.9339, 0.4925, 0.8537], ["Ti", 0.7641, 0.4096, 0.7183], ["O", 0.696, 0.686, 0.9161], ["O", 0.7692, 0.0296, 0.8542], ["Ti", 0.5075, 0.8571, 0.6696], ["O", 0.8774, 0.8283, 0.6953], ["O", 0.0318, 0.5116, 0.6421], ["O", 0.534, 0.9177, 0.8902], ["O", 0.6553, 0.842, 0.6439], ["O", 0.689, 0.8376, 0.9647], ["Ca", 0.5041, 0.8259, 0.8426], ["Ti", 0.0065, 0.3506, 0.668], ["O", 0.6829, 0.2854, 0.7478], ["Ti", 0.8722, 0.5641, 0.8168], ["O", 0.3231, 0.0075, 0.7389], ["Ti", 0.7123, 0.065, 0.8891], ["O", 0.6797, 0.8421, 0.8096], ["O", 0.6745, 0.3511, 0.9628], ["O", 0.6372, 0.0275, 0.6882], ["O", 0.3119, 0.3253, 0.6959], ["O", 0.2659, 0.0303, 0.8444], ["O", 0.9812, 0.3187, 0.9156], ["Ti", 0.1973, 0.1854, 0.6679], ["O", 0.3502, 0.3097, 0.8559], ["Ti", 0.8307, 0.8531, 0.9349], ["Ti", 0.3543, 0.9278, 0.7692], ["O", 0.2556, 0.7226, 0.7525], ["O", 0.5279, 0.9091, 0.7577], ["O", 0.3425, 0.703, 0.6426]]}, "structure_after_r2scan": {"lattice_angstrom": [[9.228, 5.328, 0.0], [-9.228, 5.328, 0.0], [0.0, 0.0, 45.231]], "sites_fractional": [["Si", 0.0055, 0.5015, 0.6054], ["Si", 0.1683, 0.8306, 0.6057], ["Si", 0.003, 0.9999, 0.6058], ["Si", 0.1665, 0.3317, 0.6052], ["Si", 0.3358, 0.6701, 0.606], ["Si", 0.3352, 0.1686, 0.605], ["Si", 0.5021, 0.5, 0.6079], ["Si", 0.6654, 0.8318, 0.6068], ["Si", 0.5024, 0.0013, 0.6056], ["Si", 0.6674, 0.3322, 0.6051], ["Si", 0.8363, 0.6692, 0.6067], ["Si", 0.8344, 0.1679, 0.6057], ["C", 0.1692, 0.6669, 0.5914], ["C", 0.3345, 0.9998, 0.5926], ["C", 0.1673, 0.1664, 0.5914], ["C", 0.3341, 0.5009, 0.5932], ["C", 0.5018, 0.8344, 0.5919], ["C", 0.5018, 0.3342, 0.5919], ["C", 0.6688, 0.6677, 0.5928], ["C", 0.8345, 0.9997, 0.5933], ["C", 0.6684, 0.1661, 0.5914], ["C", 0.8365, 0.5016, 0.5931], ["C", 0.0029, 0.8341, 0.5921], ["C", 0.0007, 0.3333, 0.5917], ["Si", 0.1671, 0.6665, 0.55], ["Si", 0.3335, 0.9998, 0.5504], ["Si", 0.1666, 0.1665, 0.55], ["Si", 0.3335, 0.5003, 0.5509], ["Si", 0.5003, 0.8333, 0.5503], ["Si", 0.5002, 0.3337, 0.5504], ["Si", 0.667, 0.6668, 0.5509], ["Si", 0.8333, 0.9996, 0.5507], ["Si", 0.6668, 0.1662, 0.55], ["Si", 0.8339, 0.5005, 0.5506], ["Si", 0.0004, 0.8334, 0.5503], ["Si", 0.9999, 0.3333, 0.5501], ["C", 0.1667, 0.5, 0.5364], ["C", 0.3333, 0.8333, 0.5364], ["C", 0.1667, 1.0, 0.5364], ["C", 0.3333, 0.3333, 0.5364], ["C", 0.5, 0.6667, 0.5364], ["C", 0.5, 0.1667, 0.5364], ["C", 0.6667, 0.5, 0.5364], ["C", 0.8333, 0.8333, 0.5364], ["C", 0.6667, 1.0, 0.5364], ["C", 0.8333, 0.3333, 0.5364], ["C", 0.0, 0.6667, 0.5364], ["C", 0.0, 0.1667, 0.5364], ["Si", 0.1667, 0.5, 0.4945], ["Si", 0.3333, 0.8333, 0.4945], ["Si", 0.1667, 1.0, 0.4945], ["Si", 0.3333, 0.3333, 0.4945], ["Si", 0.5, 0.6667, 0.4945], ["Si", 0.5, 0.1667, 0.4945], ["Si", 0.6667, 0.5, 0.4945], ["Si", 0.8333, 0.8333, 0.4945], ["Si", 0.6667, 1.0, 0.4945], ["Si", 0.8333, 0.3333, 0.4945], ["Si", 0.0, 0.6667, 0.4945], ["Si", 0.0, 0.1667, 0.4945], ["C", 0.1667, 0.6667, 0.4806], ["C", 0.3333, 0.0, 0.4806], ["C", 0.1667, 0.1667, 0.4806], ["C", 0.3333, 0.5, 0.4806], ["C", 0.5, 0.8333, 0.4806], ["C", 0.5, 0.3333, 0.4806], ["C", 0.6667, 0.6667, 0.4806], ["C", 0.8333, 0.0, 0.4806], ["C", 0.6667, 0.1667, 0.4806], ["C", 0.8333, 0.5, 0.4806], ["C", 0.0, 0.8333, 0.4806], ["C", 0.0, 0.3333, 0.4806], ["Si", 0.1667, 0.6667, 0.4389], ["Si", 0.3333, 0.0, 0.4389], ["Si", 0.1667, 0.1667, 0.4389], ["Si", 0.3333, 0.5, 0.4389], ["Si", 0.5, 0.8333, 0.4389], ["Si", 0.5, 0.3333, 0.4389], ["Si", 0.6667, 0.6667, 0.4389], ["Si", 0.8333, 0.0, 0.4389], ["Si", 0.6667, 0.1667, 0.4389], ["Si", 0.8333, 0.5, 0.4389], ["Si", 0.0, 0.8333, 0.4389], ["Si", 0.0, 0.3333, 0.4389], ["C", 1.0, 0.5, 0.4251], ["C", 0.1667, 0.8333, 0.4251], ["C", 0.0, 0.0, 0.4251], ["C", 0.1667, 0.3333, 0.4251], ["C", 0.3333, 0.6667, 0.4251], ["C", 0.3333, 0.1667, 0.4251], ["C", 0.5, 0.5, 0.4251], ["C", 0.6667, 0.8333, 0.4251], ["C", 0.5, 1.0, 0.4251], ["C", 0.6667, 0.3333, 0.4251], ["C", 0.8333, 0.6667, 0.4251], ["C", 0.8333, 0.1667, 0.4251], ["Si", 1.0, 0.5, 0.3832], ["Si", 0.1667, 0.8333, 0.3832], ["Si", 0.0, 0.0, 0.3832], ["Si", 0.1667, 0.3333, 0.3832], ["Si", 0.3333, 0.6667, 0.3832], ["Si", 0.3333, 0.1667, 0.3832], ["Si", 0.5, 0.5, 0.3832], ["Si", 0.6667, 0.8333, 0.3832], ["Si", 0.5, 1.0, 0.3832], ["Si", 0.6667, 0.3333, 0.3832], ["Si", 0.8333, 0.6667, 0.3832], ["Si", 0.8333, 0.1667, 0.3832], ["C", 0.1667, 0.6667, 0.3693], ["C", 0.3333, 0.0, 0.3693], ["C", 0.1667, 0.1667, 0.3693], ["C", 0.3333, 0.5, 0.3693], ["C", 0.5, 0.8333, 0.3693], ["C", 0.5, 0.3333, 0.3693], ["C", 0.6667, 0.6667, 0.3693], ["C", 0.8333, 0.0, 0.3693], ["C", 0.6667, 0.1667, 0.3693], ["C", 0.8333, 0.5, 0.3693], ["C", 0.0, 0.8333, 0.3693], ["C", 0.0, 0.3333, 0.3693], ["H", 0.1667, 0.6667, 0.3456], ["H", 0.3333, 0.0, 0.3456], ["H", 0.1667, 0.1667, 0.3456], ["H", 0.3333, 0.5, 0.3456], ["H", 0.5, 0.8333, 0.3456], ["H", 0.5, 0.3333, 0.3456], ["H", 0.6667, 0.6667, 0.3456], ["H", 0.8333, 0.0, 0.3456], ["H", 0.6667, 0.1667, 0.3456], ["H", 0.8333, 0.5, 0.3456], ["H", 0.0, 0.8333, 0.3456], ["H", 0.0, 0.3333, 0.3456], ["Si", 0.9964, 0.4986, 0.0006], ["Si", 0.1658, 0.8365, 0.9999], ["Si", 0.997, 0.0011, 0.0011], ["Si", 0.1633, 0.3309, 0.0001], ["Si", 0.3256, 0.6631, 0.998], ["Si", 0.3286, 0.1628, 1.0], ["Si", 0.5008, 0.4998, 0.9999], ["Si", 0.667, 0.8316, 0.001], ["Si", 0.4987, 0.9979, 0.9988], ["Si", 0.6649, 0.3335, 0.9999], ["Si", 0.8311, 0.6659, 0.0002], ["Si", 0.833, 0.1688, 0.0008], ["C", 0.1626, 0.6672, 0.0132], ["C", 0.3332, 0.9995, 0.0139], ["C", 0.1647, 0.1655, 0.0142], ["C", 0.3319, 0.4985, 0.0124], ["C", 0.4976, 0.8303, 0.0129], ["C", 0.4969, 0.3308, 0.0131], ["C", 0.6658, 0.6652, 0.0145], ["C", 0.8316, 0.0013, 0.0142], ["C", 0.6652, 0.1669, 0.0133], ["C", 0.8304, 0.4995, 0.014], ["C", 0.9973, 0.8337, 0.0136], ["C", 0.9996, 0.3342, 0.0145], ["Si", 0.1661, 0.667, 0.0552], ["Si", 0.3334, 0.9997, 0.0554], ["Si", 0.1664, 0.1664, 0.0558], ["Si", 0.3332, 0.4998, 0.055], ["Si", 0.4992, 0.8325, 0.055], ["Si", 0.4993, 0.3325, 0.0554], ["Si", 0.6663, 0.6661, 0.0559], ["Si", 0.833, 0.0004, 0.0559], ["Si", 0.6662, 0.1667, 0.0553], ["Si", 0.8326, 0.4999, 0.0557], ["Si", 0.9994, 0.8332, 0.0556], ["Si", 0.0001, 0.3336, 0.0559], ["C", 0.1667, 0.5, 0.0695], ["C", 0.3333, 0.8333, 0.0695], ["C", 0.1667, 1.0, 0.0695], ["C", 0.3333, 0.3333, 0.0695], ["C", 0.5, 0.6667, 0.0695], ["C", 0.5, 0.1667, 0.0695], ["C", 0.6667, 0.5, 0.0695], ["C", 0.8333, 0.8333, 0.0695], ["C", 0.6667, 1.0, 0.0695], ["C", 0.8333, 0.3333, 0.0695], ["C", 0.0, 0.6667, 0.0695], ["C", 0.0, 0.1667, 0.0695], ["Si", 0.1667, 0.5, 0.1113], ["Si", 0.3333, 0.8333, 0.1113], ["Si", 0.1667, 1.0, 0.1113], ["Si", 0.3333, 0.3333, 0.1113], ["Si", 0.5, 0.6667, 0.1113], ["Si", 0.5, 0.1667, 0.1113], ["Si", 0.6667, 0.5, 0.1113], ["Si", 0.8333, 0.8333, 0.1113], ["Si", 0.6667, 1.0, 0.1113], ["Si", 0.8333, 0.3333, 0.1113], ["Si", 0.0, 0.6667, 0.1113], ["Si", 0.0, 0.1667, 0.1113], ["C", 0.1667, 0.6667, 0.1253], ["C", 0.3333, 0.0, 0.1253], ["C", 0.1667, 0.1667, 0.1253], ["C", 0.3333, 0.5, 0.1253], ["C", 0.5, 0.8333, 0.1253], ["C", 0.5, 0.3333, 0.1253], ["C", 0.6667, 0.6667, 0.1253], ["C", 0.8333, 0.0, 0.1253], ["C", 0.6667, 0.1667, 0.1253], ["C", 0.8333, 0.5, 0.1253], ["C", 0.0, 0.8333, 0.1253], ["C", 0.0, 0.3333, 0.1253], ["Si", 0.1667, 0.6667, 0.167], ["Si", 0.3333, 0.0, 0.167], ["Si", 0.1667, 0.1667, 0.167], ["Si", 0.3333, 0.5, 0.167], ["Si", 0.5, 0.8333, 0.167], ["Si", 0.5, 0.3333, 0.167], ["Si", 0.6667, 0.6667, 0.167], ["Si", 0.8333, 0.0, 0.167], ["Si", 0.6667, 0.1667, 0.167], ["Si", 0.8333, 0.5, 0.167], ["Si", 0.0, 0.8333, 0.167], ["Si", 0.0, 0.3333, 0.167], ["C", 1.0, 0.5, 0.1808], ["C", 0.1667, 0.8333, 0.1808], ["C", 0.0, 0.0, 0.1808], ["C", 0.1667, 0.3333, 0.1808], ["C", 0.3333, 0.6667, 0.1808], ["C", 0.3333, 0.1667, 0.1808], ["C", 0.5, 0.5, 0.1808], ["C", 0.6667, 0.8333, 0.1808], ["C", 0.5, 1.0, 0.1808], ["C", 0.6667, 0.3333, 0.1808], ["C", 0.8333, 0.6667, 0.1808], ["C", 0.8333, 0.1667, 0.1808], ["Si", 1.0, 0.5, 0.2227], ["Si", 0.1667, 0.8333, 0.2227], ["Si", 0.0, 0.0, 0.2227], ["Si", 0.1667, 0.3333, 0.2227], ["Si", 0.3333, 0.6667, 0.2227], ["Si", 0.3333, 0.1667, 0.2227], ["Si", 0.5, 0.5, 0.2227], ["Si", 0.6667, 0.8333, 0.2227], ["Si", 0.5, 1.0, 0.2227], ["Si", 0.6667, 0.3333, 0.2227], ["Si", 0.8333, 0.6667, 0.2227], ["Si", 0.8333, 0.1667, 0.2227], ["C", 0.1667, 0.6667, 0.2366], ["C", 0.3333, 0.0, 0.2366], ["C", 0.1667, 0.1667, 0.2366], ["C", 0.3333, 0.5, 0.2366], ["C", 0.5, 0.8333, 0.2366], ["C", 0.5, 0.3333, 0.2366], ["C", 0.6667, 0.6667, 0.2366], ["C", 0.8333, 0.0, 0.2366], ["C", 0.6667, 0.1667, 0.2366], ["C", 0.8333, 0.5, 0.2366], ["C", 0.0, 0.8333, 0.2366], ["C", 0.0, 0.3333, 0.2366], ["H", 0.1667, 0.6667, 0.2603], ["H", 0.3333, 0.0, 0.2603], ["H", 0.1667, 0.1667, 0.2603], ["H", 0.3333, 0.5, 0.2603], ["H", 0.5, 0.8333, 0.2603], ["H", 0.5, 0.3333, 0.2603], ["H", 0.6667, 0.6667, 0.2603], ["H", 0.8333, 0.0, 0.2603], ["H", 0.6667, 0.1667, 0.2603], ["H", 0.8333, 0.5, 0.2603], ["H", 0.0, 0.8333, 0.2603], ["H", 0.0, 0.3333, 0.2603], ["Ca", 0.3131, 0.1635, 0.8061], ["O", 0.0108, 0.998, 0.6428], ["O", 0.1804, 0.901, 0.787], ["O", 0.1596, 0.8105, 0.6421], ["O", 0.4638, 0.3474, 0.7727], ["Ca", 0.4098, 0.214, 0.7275], ["Ti", 0.1684, 0.824, 0.8238], ["O", 0.9775, 0.4869, 0.9644], ["O", 0.0421, 0.3284, 0.7515], ["O", 0.0883, 0.1642, 0.8014], ["O", 0.828, 0.4782, 0.9143], ["O", 0.0201, 0.0213, 0.8599], ["Ti", 0.1597, 0.0054, 0.9382], ["O", 0.133, 0.1482, 0.9143], ["O", 0.8411, 0.3156, 0.6886], ["O", 0.0312, 0.5467, 0.7938], ["Ti", 0.6555, 0.1803, 0.6675], ["O", 0.1599, 0.1722, 0.7424], ["O", 0.9693, 0.7086, 0.8336], ["O", 0.7586, 0.1841, 0.8612], ["O", 0.7655, 0.3142, 0.8083], ["O", 0.5825, 0.2411, 0.6957], ["O", 0.6678, 0.3175, 0.6407], ["Ti", 0.0034, 0.1411, 0.7676], ["O", 0.5906, 0.6739, 0.755], ["Ti", 0.4373, 0.7052, 0.7311], ["O", 0.5288, 0.3806, 0.9096], ["O", 0.9892, 0.8492, 0.9193], ["O", 0.6641, 0.4113, 0.8553], ["O", 0.6637, 0.4788, 0.726], ["O", 0.1369, 0.484, 0.6916], ["Ca", 0.4944, 0.8094, 0.9387], ["Ti", 0.6181, 0.5152, 0.7641], ["Ti", 0.0079, 0.8261, 0.6683], ["O", 0.0336, 0.2039, 0.6906], ["Ti", 0.6989, 0.8628, 0.7737], ["O", 0.1535, 0.0109, 0.6887], ["Ti", 0.676, 0.1652, 0.785], ["O", 0.6977, 0.2015, 0.912], ["O", 0.3448, 0.7691, 0.6958], ["Ca", 0.4864, 0.1511, 0.9316], ["O", 0.5131, 0.0055, 0.6422], ["Ca", 0.8042, 0.7723, 0.8528], ["O", 0.7966, 0.0828, 0.7862], ["O", 0.312, 0.1466, 0.9636], ["Ca", 0.0405, 0.6691, 0.9321], ["O", 0.8277, 0.665, 0.9632], ["O", 0.3233, 0.5089, 0.7344], ["Ca", 0.0675, 0.894, 0.7345], ["Ca", 0.6525, 0.5998, 0.6786], ["Ca", 0.9106, 0.1321, 0.8352], ["O", 0.501, 0.9975, 0.9631], ["Ti", 0.0136, 0.191, 0.9368], ["O", 0.27, 0.015, 0.907], ["Ti", 0.081, 0.5226, 0.7569], ["O", 0.8236, 0.0013, 0.9182], ["O", 0.0659, 0.7174, 0.6921], ["O", 0.7576, 0.5559, 0.7915], ["O", 0.4828, 0.0645, 0.7933], ["O", 0.144, 0.3098, 0.9642], ["Ca", 0.8329, 0.987, 0.678], ["O", 0.5257, 0.5029, 0.9636], ["Ti", 0.1841, 0.3336, 0.719], ["Ti", 0.7818, 0.3573, 0.876], ["Ti", 0.8383, 0.331, 0.9388], ["O", 0.5565, 0.7369, 0.6984], ["Ti", 0.1796, 0.6673, 0.6717], ["O", 0.3096, 0.6587, 0.9628], ["O", 0.3225, 0.1692, 0.641], ["O", 0.5373, 0.5917, 0.8607], ["O", 0.9378, 0.517, 0.736], ["O", 0.8893, 0.9403, 0.7573], ["Ti", 0.6588, 0.5132, 0.9372], ["O", 0.8512, 0.685, 0.643], ["O", 0.8445, 0.1834, 0.9641], ["O", 0.1597, 0.8528, 0.9636], ["O", 0.9923, 0.0055, 0.9639], ["O", 0.1458, 0.3098, 0.6415], ["O", 0.3079, 0.7806, 0.8194], ["O", 0.5054, 0.5012, 0.6428], ["Ti", 0.1921, 0.0873, 0.8745], ["O", 0.8378, 0.1779, 0.6426], ["Ti", 0.5069, 0.4196, 0.8703], ["O", 0.936, 0.4659, 0.8546], ["Ti", 0.7604, 0.3721, 0.72], ["O", 0.6973, 0.6789, 0.9156], ["O", 0.732, 0.9349, 0.8598], ["Ti", 0.5082, 0.8409, 0.6697], ["O", 0.8766, 0.8106, 0.6948], ["O", 0.0312, 0.5027, 0.6421], ["O", 0.5155, 0.9009, 0.8927], ["O", 0.6548, 0.8341, 0.6435], ["O", 0.6837, 0.829, 0.965], ["Ca", 0.4965, 0.7795, 0.8453], ["Ti", 0.0069, 0.3399, 0.6669], ["O", 0.6899, 0.2409, 0.7484], ["Ti", 0.8779, 0.5173, 0.8167], ["O", 0.3255, 0.9823, 0.7399], ["Ti", 0.7019, 0.0308, 0.8893], ["O", 0.6827, 0.8028, 0.8095], ["O", 0.6708, 0.3418, 0.9626], ["O", 0.6384, 0.0103, 0.6879], ["O", 0.3113, 0.3096, 0.6948], ["O", 0.2446, 0.9894, 0.8458], ["O", 0.9793, 0.3176, 0.9163], ["Ti", 0.1942, 0.1696, 0.6669], ["O", 0.3293, 0.2667, 0.857], ["Ti", 0.8261, 0.8421, 0.936], ["Ti", 0.3504, 0.8967, 0.7699], ["O", 0.2545, 0.6973, 0.753], ["O", 0.5288, 0.8727, 0.7584], ["O", 0.3401, 0.6952, 0.6425]]}, "definitions": "The barrier for holes is the channel's valence edge less the insulator's, and that for electrons is the insulator's conduction edge less the channel's. By our own rule, the glass's valence edge passes over one filled level for every 20 anions, which in oxides usually puts it 0.2 to 0.7 eV under the highest, and with nitrogen can put it further. Its conduction edge passes over up to as many empty levels that are spread over fewer than ten atoms.", "run_times": ["r²SCAN and HSE06 on the channel's crystal (8 atoms): 8 s on 16 vCPUs (Intel Xeon).", "melt, quench and vibrations of the glass with PET-MAD, 6 runs (108 atoms): 1,785 to 2,761 s each on 4 vCPUs (AMD EPYC).", "r²SCAN relaxation of the glass in the DFT code, 6 runs (108 atoms): 298 to 961 s each on 16 vCPUs (Intel Xeon).", "levels of the glass in the DFT code, once with HSE06 and twice with dielectric-dependent PBE0, 6 runs (108 atoms): 415 to 753 s each on 16 vCPUs (Intel Xeon).", "melt and quench of the insulator on the channel with PET-MAD, 10 runs (280 atoms): 1,020 to 1,749 s each on 16 vCPUs (AMD EPYC, Intel Xeon).", "r²SCAN relaxation of the stack in the DFT code, 10 runs (376 atoms): 242 to 512 s each on 16 vCPUs (Intel Xeon)."]}